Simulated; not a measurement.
{"material": "amorphous Si₉₄Zr₆ oxynitride with 22% N", "family": "silicate glasses and oxynitrides", "design": {"base": "Si", "second": "Zr", "second_percent": 6, "third": null, "third_percent": 0, "fourth": null, "fourth_percent": 0, "nitrogen": 22}, "nominal_atomic_percent": {"N": 14.15, "O": 50.16, "Si": 33.55, "Zr": 2.14}, "method": "The learned potential PET-MAD-S 1.6 cooled 6 melts of about 99 atoms (starting temperature 3900 to 4400 K) at 85 to 98 K/ps, with its pressure corrected to DFT's, to 45% of their starting temperature, and then to 300 K in a few ps. r²SCAN+rVV10 then relaxed each glass's atoms and volume at 0 K. Springs kept the hot anions from pairing. So fast a quench leaves more disorder than a real glass has, and the composition may really crystallise or unmix. VASP then calculated the cells in r²SCAN+rVV10 at one k-point, without spin. A cell counts as relaxed if no force is over 0.15 eV/Å. A learned potential proposes how the ions follow a strain or a field, and directions in which it slides are pinned. That can leave one cell's modulus a fifth too high. The moduli are Voigt's averages, an upper bound. Neighbours are counted within 1.32 times the cation's usual distance to its three nearest anions, and their means are over the cations. The mean bond length averages each kind of bond's median. The formation energy is from the elements' crystals and molecules, whose runs had their own cutoff and k-meshes, with no correction. The electrons' responses are plain r²SCAN's. The spectrum is of independent electrons on a finer mesh, with the empty bands raised by HSE06's shift. Tauc's line is fitted where α is 30,000 to 200,000 per cm, and no gap is given where it ends well below the cells' lowest transitions. The index is at 633 nm, from ε∞ in a finite field, with that spectrum's dispersion.", "check_against_measurements": {"summary": "Against measurements on dense films and bulk glasses of oxides and oxynitrides, this method's mean error, and its root-mean-square error in a change, were: density 1% low and 5% (45 cases); Young's modulus 18% low and 21% (29 cases); index 1% high and 3% (34 cases); dielectric constant κ 3% low and 37% (76 cases); Tauc gap 13% low and 23% (31 cases, and 1 with no value). Over amorphous materials of all sorts, they were 1% high and 2% for 50 bond lengths, and 1% high and 13% for 53 coordination numbers. No formation energy or thermal conductivity was compared.", "properties": {"density": {"bar": "met", "least_change_taken_as_resolved": "12%"}, "Young's modulus": {"bar": "missed, with an error in a change of 21% (23% among films), against a bar of 11% and 64% for predicting no change", "least_change_taken_as_resolved": "26%"}, "refractive index": {"bar": "missed, with an error in a change of 4.1% among films, against a bar of 3.5% and 19% for predicting no change", "least_change_taken_as_resolved": "7%"}, "dielectric constant κ": {"bar": "missed, with an error in a change of 37% (45% among films), against a bar of 15% and 90% for predicting no change", "least_change_taken_as_resolved": "57%"}, "Tauc gap": {"bar": "missed, with an error in a change of 23%, against a bar of 9% and 39% for predicting no change", "least_change_taken_as_resolved": "26%"}, "mean bond length": {"bar": "missed, with an error in a change of 2.7% among films, against a bar of 2% and 22% for predicting no change", "least_change_taken_as_resolved": "4%"}, "mean coordination number": {"bar": "missed, with an error in a change of 13% (15% among films), against a bar of 10% and 69% for predicting no change", "least_change_taken_as_resolved": "17%"}}}, "density_g_per_cm3": {"mean": 2.563, "standard_error": 0.047, "cells": 6}, "youngs_modulus_gpa": {"mean": 90.77, "standard_error": 3.258, "cells": 6}, "refractive_index": {"mean": 1.619, "standard_error": 0.01, "cells": 4}, "static_dielectric_constant": {"mean": 5.11, "standard_error": 0.088, "cells": 4}, "tauc_gap_ev": {"mean": 4.708, "standard_error": 0.111, "cells": 4}, "mean_coordination": {"mean": 4.038, "standard_error": 0.006, "cells": 6}, "mean_bond_length_angstrom": {"mean": 1.684, "standard_error": 0.003, "cells": 6}, "formation_energy_ev_per_atom": {"mean": -2.498, "standard_error": 0.013, "cells": 6}, "reuss_lower_bound_on_youngs_modulus_gpa": 82.195, "neighbours": {"N": {"Si": {"number": 2.679, "median_distance_angstrom": 1.724}, "Zr": {"number": 0.226, "median_distance_angstrom": 2.207}}, "O": {"Si": {"number": 1.896, "median_distance_angstrom": 1.626}, "Zr": {"number": 0.158, "median_distance_angstrom": 1.993}}, "Si": {"N": {"number": 1.131, "median_distance_angstrom": 1.724}, "O": {"number": 2.839, "median_distance_angstrom": 1.626}}, "Zr": {"N": {"number": 1.462, "median_distance_angstrom": 2.207}, "O": {"number": 3.615, "median_distance_angstrom": 1.993}}}, "spectrum": {"note": "Near and below the gap it includes the defect states that so fast a quench leaves.", "photon_energy_ev": [3.7, 4.2, 4.7, 5.2, 5.7, 6.2, 6.7, 7.2, 7.7], "epsilon_2": [0.001, 0.002, 0.008, 0.061, 0.152, 0.266, 0.373, 0.581, 0.778]}, "notes_on_the_results": {"remarks": ["HSE06's highest filled and lowest empty levels at Γ, which may be a defect's, lie 5.45, 3.42, 3.52, 4.10 eV apart in the cells. It puts the six levels on each side of the gap 1.05 eV further apart, on average, than r²SCAN does.", "Tauc's line is fitted to the cells' mean r²SCAN spectrum of independent electrons, raised by that much, where α is 30,000 to 200,000 cm⁻¹. α first reaches 10,000 cm⁻¹ at 5.40 eV and 100,000 cm⁻¹ at 7.10 eV.", "The cells' own indices are 1.636, 1.628, 1.589, 1.621, and those cells' mean density is 2.570 g/cm³."]}, "run_times": ["melt and quench on the learned potential PET-MAD-S 1.6 (with VASP's single points, to correct its pressure), 6 runs (98 to 101 atoms): 3,751 to 7,976 s each on 4 vCPUs (AMD EPYC, Intel Xeon).", "r²SCAN+rVV10 relaxation in VASP, 6 runs (98 to 101 atoms): 259 to 1,425 s each on 16 vCPUs (AMD EPYC, Intel Xeon).", "r²SCAN response to a field in VASP, 4 runs (98 to 101 atoms): 1,181 to 1,474 s each on 16 vCPUs (AMD EPYC, Intel Xeon).", "r²SCAN+rVV10 force constants in VASP, 4 runs (98 to 101 atoms): 571 to 993 s each on 16 vCPUs (AMD EPYC, Intel Xeon).", "r²SCAN+rVV10 elastic constants in VASP, 6 runs (98 to 101 atoms): 657 to 1,297 s each on 16 vCPUs (AMD EPYC, Intel Xeon).", "HSE06 levels in VASP, 4 runs (98 to 101 atoms): 119 to 182 s each on 16 vCPUs (AMD EPYC).", "r²SCAN optical spectrum in VASP, 4 runs (98 to 101 atoms): 386 to 689 s each on 16 vCPUs (AMD EPYC, Intel Xeon).", "r²SCAN response to a field in VASP (again, by damped steps, as the Born charges had missed their sum rule), 2 runs (98 atoms): 1,313 to 1,850 s each on 16 vCPUs (AMD EPYC, Intel Xeon)."]}